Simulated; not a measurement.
{"subject": "Diffusion of one Bi adatom on Hf(0001)", "series": ["Adatoms on Hf(0001), in which the adatom changes", "Bi adatoms on metals' close-packed faces, in which the substrate's metal changes"], "substrate": "The cell has Hf₆₄ and one adatom, in 12.64 × 12.64 Å at 60°, and is 22.8 Å high. It was cut from the hcp crystal (a = 3.160 Å in PBEsol, and r²SCAN+rVV10's c/a of 1.577), with close-packed rows along x, and its lowest 32 atoms are held. The clean slab was relaxed in each semilocal method, also from one random shake, which found nothing lower by over 0.02 eV. No other reconstruction was tried, whatever the real face does.", "method": {"PBEsol": "Plane-wave PAW in the DFT code, with a cutoff of 420 eV (the middle of a smooth one), 3 × 3 k-points centred on Γ, Gaussian smearing of 0.15 eV extrapolated to zero, and a dipole correction. Sites and saddles were run without spin, unless a test of each found a lower magnetic state. Each site and saddle is converged to 0.03 eV/Å on DFT's own forces, and each saddle's DFT curvature along its path is negative or nearly zero, unless a doubt says otherwise. Forces had an SCF tolerance of 1e-6 eV an atom, which is looser than the default. Each energy had the default, and the program's search for lower electronic states. In a magnetic slab that search keeps the order of the slab's moments.", "r²SCAN+rVV10": "Converged in the same way at its own lattice constant (+0.8%), with a cutoff of 450 eV. Its points began at PBEsol's, and it had no search of its own for other sites or paths.", "RPBE": "Converged in the same way at its own lattice constant (+2.3%), with a cutoff of 420 eV. Its points began at PBEsol's, and it had no search of its own for other sites or paths.", "search": "The learned potential PET-MAD-S v1.6.0 and then PET-OMAD-S v1.0.0, corrected to this case's 12 PBEsol points, proposed the structures. From 6 unlike places it found 2 sites and traced 2 paths between sites, and 4 exchanges with one surface atom, of which DFT followed the lowest if it came within about 0.6 eV of the hops. Every energy here is DFT's, but which sites a saddle joins, and the stability of each point in other directions, rest on that corrected potential. An exchange that DFT didn't follow can still end far below the adatom's lowest site.", "left_out": "The energies have no zero-point or thermal part, and no spin–orbit coupling. The cell is neutral, and the surface has no defects but those named."}, "known_errors": ["Against 87 measured barriers on flat faces, mostly of metals, r²SCAN+rVV10's median error is 26% (0.08 eV), more often too high than too low, which misses our mark of 20%. Between cases that share an adatom or a substrate and differ by over 0.1 eV, it has the right order in 169 of 186 pairs, with a mean error of 47% of the mean difference. The measurements have errors too, and those of different laboratories sometimes differ severalfold. On the 67 that all three have, the median errors are 25% in r²SCAN+rVV10, 26% in PBEsol and 19% in RPBE.", "Against 26 measured adsorption energies of metal atoms, nearly all on metals, r²SCAN+rVV10's median error is 26% (0.53 eV; always guessing the measured median gives 15%), and it binds too strongly in 21. That misses our mark of 10%.", "A harder search from other starts, begun on another potential, was made for 24 random cases of this sort. It changed none of 31 barriers by over 0.03 eV, and 2 more had a value in only one of the searches. Rearranged structures are only met by chance, and it met one over 0.1 eV below the usual search's lowest in 1 of those cases. In one its lowest site was 1.6 eV (20%) higher.", "In 15 random cases on flat metals, two more layers with a finer k-mesh and more vacuum changed barriers by a mean of 0.01 eV (2% of their mean size) and at most 0.03 eV, and adsorption energies by a mean of 0.04 eV (1% or less of their mean size) and at most 0.14 eV. In 1 case the larger cell gave no barrier. In one more the two cells' lowest sites were unlike structures, 2.8 eV apart.", "In 11 random cases on flat metals, a wider cell changed barriers by a mean of 0.01 eV (3% of their mean size) and at most 0.07 eV, and adsorption energies by a mean of 0.04 eV (1% of their mean size) and at most 0.11 eV. In one more the two cells' lowest sites were unlike structures, 1.1 eV apart."], "meanings": "An adsorption energy is from the clean slab and the free atom, and is negative where the atom binds. A barrier for hopping is the highest saddle on the lowest route that was found from the adatom's lowest site to a copy of it, less that site's energy. A structure counts as rearranged, and not as a site, if an atom of the slab has left its place, or if the adatom lies over 2 Å below where it would touch the slab from above (by covalent radii).", "doubts": ["Some of these results are doubtful; see the notes after them."], "energies_eV": {"barrier for hopping, in the easiest direction": {"PBEsol": 0.096, "r²SCAN+rVV10": 0.121, "RPBE": 0.129}, "adsorption energy": {"PBEsol": -4.288, "r²SCAN+rVV10": -4.158, "RPBE": -3.519}}, "agreement_between_methods": ["The barrier for hopping spans 0.033 eV among these 3 methods, or 29% of their mean size.", "The adsorption energy spans 0.769 eV among these 3 methods, or 19% of their mean size.", "They agree on the sign of each energy that more than one of them gives."], "rates_per_second": {"about": "At 25, 100, 250 and 400 °C, for crossing one copy of that saddle from the site that its barrier counts from, by transition-state theory with no tunnelling or recrossing. Every method takes PBEsol's prefactors, which treat the adatom alone, on a held slab, as a quantum harmonic oscillator. The prefactors haven't been checked against measurements, and an error of 0.1 eV in a barrier changes a rate 49-fold at 25 °C and 5.6-fold at 400 °C.", "hopping, in the easiest direction": {"prefactor": "9.8e11, 9.8e11, 9.8e11, 9.8e11 (from vibrations of 1.3, 1.3 and 3.1 THz at the site, and 1.7 and 3.0 THz across the saddle)", "note": "The barrier is under 3 kT from 100 °C in PBEsol, and from 250 °C in r²SCAN+rVV10 and RPBE. The motion is then no longer by separate hops, and the rate is only a scale.", "PBEsol": "2.3e10, 4.9e10, 1.2e11, 1.9e11", "r²SCAN+rVV10": "8.8e9, 2.3e10, 6.7e10, 1.2e11", "RPBE": "6.4e9, 1.8e10, 5.6e10, 1.1e11", "fastest_over_slowest": "3.6, 2.8, 2.1, 1.8"}}, "routes_in_PBEsol": {"barrier for hopping, in the easiest direction": "Routes of this height span the whole plane. On the corrected potential one of them has 2 moves, of 1.8 and 1.8 Å, and advances by (1.6, -2.7) Å."}, "sites_and_saddles_in_PBEsol": {"lowest site": {"place": "an hcp hollow (above an atom of the second layer)", "nearest_neighbours_A": "3 Hf at 2.98", "height_over_the_clean_slab's_outermost_atom_A": 2.37, "most_displaced_atom_of_the_slab": "Hf, by 0.04 Å", "adatom's_Hirshfeld_moment_muB": 0.0, "change_in_the_work_function_eV": 0.03, "atoms_around_the_adatom_A": "Bi 0.00 0.00 0.00; Hf 0.00 1.82 -2.36; Hf -1.58 -0.91 -2.36; Hf 1.58 -0.91 -2.36; Hf -3.17 1.83 -2.33; Hf 3.17 1.83 -2.33; Hf 0.00 -3.66 -2.33"}, "saddle of the hop": {"energy_over_the_lowest_site_eV": 0.096, "place": "a bridge", "nearest_neighbours_A": "2 Hf at 2.91, 1 Hf at 3.41, 1 Hf at 3.44", "height_over_the_clean_slab's_outermost_atom_A": 2.28, "most_displaced_atom_of_the_slab": "Hf, by 0.17 Å", "adatom's_Hirshfeld_moment_muB": 0.0, "change_in_the_work_function_eV": 0.04, "adatom's_rough_share_of_the_motion_along_the_path": 0.96, "atoms_around_the_adatom_A": "Bi 0.00 0.00 0.00; Hf -1.69 0.09 -2.37; Hf 1.71 0.09 -2.36; Hf 0.01 -2.60 -2.20; Hf 0.01 2.68 -2.15; Hf -3.15 -2.68 -2.25; Hf 3.17 -2.68 -2.25"}, "other site 1": {"energy_over_the_lowest_site_eV": 0.071, "place": "an fcc hollow (above no atom of the second layer)", "nearest_neighbours_A": "1 Hf at 2.98, 2 Hf at 2.99", "height_over_the_clean_slab's_outermost_atom_A": 2.29, "most_displaced_atom_of_the_slab": "Hf, by 0.08 Å", "adatom's_Hirshfeld_moment_muB": 0.0, "change_in_the_work_function_eV": 0.04, "atoms_around_the_adatom_A": "Bi 0.00 0.00 0.00; Hf 1.63 0.93 -2.32; Hf -1.64 0.93 -2.31; Hf -0.01 -1.90 -2.31; Hf -0.01 3.60 -2.22; Hf 3.12 -1.82 -2.22; Hf -3.14 -1.82 -2.22"}}, "clean_surface": {"work_function_eV": {"PBEsol": 4.44, "r²SCAN+rVV10": 4.34, "RPBE": 4.19}, "top_layer's_d_band_centre_from_the_Fermi_level_eV": {"PBEsol": {"Hf": 1.63}}, "largest_Hirshfeld_moment_of_an_atom_muB": {"PBEsol": 0.0, "r²SCAN+rVV10": 0.88, "RPBE": 0.59}}, "free_atom": {"moment_muB": {"PBEsol": 3.0, "r²SCAN+rVV10": 3.0, "RPBE": 3.0}}, "notes_on_the_results": {"doubts": ["The clean slab is magnetic in r²SCAN+rVV10 (up to 0.88 μB on an atom) and RPBE (up to 0.59 μB on an atom), but not in PBEsol. That magnetism may be an error of the functional, which its values then carry."]}, "run_times": ["r²SCAN+rVV10 relaxation of a bulk metal in the DFT code (2 atoms): 16 s on 8 vCPUs (AMD EPYC).", "r²SCAN+rVV10 relaxation of a clean slab (64 atoms): 4,021 s on 16 vCPUs (AMD EPYC).", "PBEsol relaxation of a bulk metal in the DFT code (2 atoms): 10 s on 8 vCPUs (AMD EPYC).", "PBEsol relaxation of a clean slab, 2 runs (64 atoms): 178 to 655 s each on 16 vCPUs (AMD EPYC).", "search for sites and paths on the learned potential PET-MAD-S v1.6.0 (65 atoms): 429 s on 8 vCPUs (AMD EPYC).", "PBEsol single points that steer the search in the DFT code, 3 runs (65 atoms): 10 to 19 s each on one H100.", "search for sites and paths on the learned potential PET-OMAD-S v1.0.0, corrected to the DFT points so far, 3 runs (65 atoms): 57 to 428 s each on 8 vCPUs (AMD EPYC, Intel Xeon).", "PBEsol points that settle a minimum, and its search for lower states, in the DFT code, 2 runs (65 atoms): 41 to 45 s each on one H100.", "PBEsol points that settle a saddle, and its search for lower states, in the DFT code (65 atoms): 45 s on one H100.", "PBEsol single point of a clean slab, with the search for lower states, in the DFT code (64 atoms): 679 s on 16 vCPUs (AMD EPYC).", "PBEsol states of a free atom in the DFT code (1 atoms): 13 s on 8 vCPUs (AMD EPYC).", "PBEsol single points for the adatom's vibrations in the DFT code, 2 runs (65 atoms): 26 to 46 s each on one H100.", "r²SCAN+rVV10 single point of a clean slab, with the search for lower states, in the DFT code (64 atoms): 1,339 s on 16 vCPUs (AMD EPYC).", "r²SCAN+rVV10 states of a free atom in the DFT code (1 atoms): 44 s on 8 vCPUs (AMD EPYC).", "r²SCAN+rVV10 points that settle a minimum, and its search for lower states, in the DFT code, 2 runs (65 atoms): 79 to 83 s each on one H100.", "r²SCAN+rVV10 points that settle a saddle, and its search for lower states, in the DFT code (65 atoms): 89 s on one H100.", "RPBE relaxation of a bulk metal in the DFT code (2 atoms): 22 s on 8 vCPUs (AMD EPYC).", "RPBE relaxation of a clean slab, 2 runs (64 atoms): 407 to 859 s each on 16 vCPUs (AMD EPYC).", "RPBE single point of a clean slab, with the search for lower states, in the DFT code (64 atoms): 857 s on 16 vCPUs (AMD EPYC).", "RPBE states of a free atom in the DFT code (1 atoms): 14 s on 8 vCPUs (AMD EPYC).", "RPBE points that settle a minimum, and its search for lower states, in the DFT code, 2 runs (65 atoms): 53 to 64 s each on one H100.", "RPBE points that settle a saddle, and its search for lower states, in the DFT code (65 atoms): 92 s on one H100."]}